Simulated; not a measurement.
{"title": "Next cycle's ligand exchange, on α-cristobalite SiO₂(101) with 4.9 single silanols per nm²: first GaMe₃ binds at O–H and loses Me as CH₄; then H₂O replaces the grafted group's Me with OH, releasing CH₄ (twice); and in this step Zr(NMe₂)₄ binds at the grafted group's O–H and loses NMe₂ as HNMe₂", "sort": "next cycle's ligand exchange", "process": "Steps of this sort occur in a precursor's half-cycle of atomic layer deposition. These molecules and this surface are one of many combinations that were calculated for comparison, and need not be a working process.", "equation": "Ga–O–H* + Zr(NMe₂)₄ → Ga–O–Zr(NMe₂)₃* + HNMe₂", "notation": "A star marks what is bound to the surface. The atoms before a grafted atom count the surface's hydrogens that its ligands have taken, and it may be bonded to more. Me is methyl and NMe₂ is dimethylamido.", "surface": "α-cristobalite SiO₂(101) with 4.9 single silanols per nm², carrying the product of O–H* + GaMe₃ → O–GaMe₂* + CH₄, and then of O–GaMe₂* + H₂O → O–GaMe(OH)* + CH₄, and then of O–GaMe(OH)* + H₂O → O–Ga(OH)₂* + CH₄. Its Ga atom is bonded to one O and one OH of the face's own", "molecules": ["GaMe₃, trimethylgallium (TMGa)", "H₂O, water", "Zr(NMe₂)₄, tetrakis(dimethylamido)zirconium (TDMAZ)", "HNMe₂, dimethylamine"], "series": [{"series": "on α-cristobalite SiO₂(101) with 4.9 single silanols per nm²: first GaMe₃ binds at O–H and loses Me as CH₄; then H₂O replaces the grafted group's Me with OH, releasing CH₄ (twice); and in this step M(NMe₂)₄ binds at the grafted group's O–H and loses NMe₂ as HNMe₂", "what_changes": "the central atom M", "here": "Zr"}, {"series": "on α-cristobalite SiO₂(101) with 4.9 single silanols per nm²: first GaMe₃ binds at O–H and loses Me as CH₄; then H₂O replaces the grafted group's Me with OH, releasing CH₄ (twice); and in this step ZrL₄ binds at the grafted group's O–H and loses L as HL", "what_changes": "the ligand L", "here": "NMe₂"}, {"series": "on α-cristobalite SiO₂(101) with 4.9 single silanols per nm², at a grafted M–OH: Zr(NMe₂)₄ binds at O–H and loses NMe₂ as HNMe₂", "what_changes": "the hydroxide or amide that is grafted beneath", "here": "Ga(OH)₂"}], "method": {"slab": "The slab was cut from the bulk crystal, with two sheets of tetrahedra. Its lowest layers are held at the bulk's places, and their cut bonds are capped with H. Its top was annealed with the learned potential PET-MAD-S 1.6, and r²SCAN+rVV10 then chose among several forms. The cell has r²SCAN+rVV10's own lattice constants. For this record DFT relaxed all but the 40 held atoms of the slab's 116 (GaSi₃₂H₁₇O₆₆), in a periodic cell of 12.86 by 12.86 Å at 99° (1.63 nm²) that is 27.5 Å high. Any DFT that went into making the slab beforehand, as for its lattice constants, was done in our DFT code, another plane-wave PAW code.", "dft": "Plane-wave PAW DFT in VASP 6.6.1, with a cutoff of 500 eV, the Γ point alone, Gaussian smearing of 0.01 eV and a dipole correction. Each gas is one molecule in a box, at the same cutoff. The PAW datasets are VASP's C_GW_new, Ga_d, H_GW, N_GW_new, O_GW_new, Si and Zr_sv_GW, whose projectors are applied in real space on slabs. Structures were converged on r²SCAN+rVV10's own forces, to 0.03 eV/Å unless a doubt says otherwise, by our optimiser, in which a learned potential only chooses the next point. Each energy is then a single point from a fresh start, with its total moment held at a whole number. Where a closed shell on a slab had orbitals that polarise easily, or a narrow gap, a start with opposed moments was tried too, and a triplet if that won, if the gap was narrow or, in r²SCAN+rVV10, if one atom had filled and empty levels close together. A molecule with a small gap was tried at other total moments. Other methods began from r²SCAN+rVV10's moments, and on a slab kept an open shell's total. The lowest state is given, and that search can miss a lower one. The values in HSE06-D3(BJ), rev-vdW-DF2 and RPBE are such single points on r²SCAN+rVV10's structures, and not those methods' own minima or saddles. RPBE has no dispersion term, so can put a state that dispersion binds, as it does a large adsorbed molecule, far too high. Short launches in RPBE start each run, seed its spins, and print the charges of r²SCAN+rVV10's orbitals, which they then hold still. Their energies and forces, of which VASP can warn, aren't used.", "search": "Paths were searched with the potential PET-MAD (PET-MAD-S 1.6, learned from r²SCAN without spin), with D3(BJ) added. From 6 choices of reacting atoms it relaxed 224 poses with the bonds half made, tried to climb from 32 of them to saddles, and drove the bonds from 20 other starts, and found 40 paths, repeats included. The choices were of these sorts: at an OH bonded to one Ga, with that group's own hydrogen; at an OH bonded to one Ga, with the proton of a neighbour, an OH bonded to one Ga. A second learned potential made 179 further searches for saddles and relaxed 200 poses of the adsorbed gas. The path that is given began as the second potential's proposal. 6 of the lowest paths were then tried in DFT. Each saddle has a negative curvature in DFT, and was followed down on both sides. A lower path, or another reaction altogether, may exist. Any barrier between the gas and the path's start wasn't searched for in DFT.", "clusters": "A value “on a cluster” is the slab's in HSE06-D3(BJ), plus the named method's less HSE06-D3(BJ)'s on C8H31GaN4O4SiZr, which is cut from each structure around the reacting atoms, with H on its 4 cut bonds. A gas is its own cluster. Those runs are PySCF's, all-electron and scalar-relativistic (X2C), with density fitting and no counterpoise correction. The functionals are in x2c-TZVPPall with added diffuse functions, and the VV10 and rVV10 terms are evaluated on densities that were converged without them. Whatever the cluster leaves out, such as most of a molecule's binding by dispersion, stays the hybrid's. As a test of the cut, the change from r²SCAN+rVV10 to HSE06-D3(BJ) in the reaction energy differs by 0.11 eV between cluster and slab, or 8% of that value. In six other cases, ωB97M-V's values on a cluster lay a mean 0.07 eV (6%) from its values on the whole slab in our DFT code, mostly binding more, and 0.19 eV (25%) for one adsorption.", "zero_point_terms": "They are harmonic, from the vibrations of 16 atoms at and around the reacting bonds, with all the others held. Each is for r²SCAN+rVV10's own states, and needn't suit a method whose value is between others. None is given for a value whose free molecule isn't wholly among those atoms. DFT's are from central differences of 0.03 Å, which soften the turning of an X–H, so that a free H₂'s or HF's reads up to about 200i cm⁻¹. "}, "known_errors": ["This sort of step missed our check against measurements. Against 4 measured apparent activation energies, of silanes with silica's OH and of water with Al–CH₃, with zero-point terms added, r²SCAN+rVV10 was off by 0.27 eV on average (31% of their mean size), and too low in 2. On the same structures the error was 0.26 eV (30%) in HSE06-D3(BJ), 0.28 eV (33%) in rev-vdW-DF2, 0.48 eV (56%) in RPBE. Of 5 differences over 0.3 eV between those cases, r²SCAN+rVV10 had the right sign in 3, and was off by 0.45 eV (55%) on average. One reference was measured in supercritical CO₂, and one is our slope through two measured rates. No barrier of a metal precursor, or on a nitride, was checked. As a rough test of energies, one molecule's ligand exchanges in r²SCAN+rVV10 released this share of a whole cycle's measured heat, which includes the film's condensation: 72% for Al₂O₃. These checks, and any counts of repeated searches, are from calculations in our DFT code, another code. On our DFT code's structures for 81 cases, VASP's barriers and energies differed from that code's by a mean 0.016 eV in r²SCAN+rVV10 (1.4% of their mean size), by 0.009 eV or less in HSE06-D3(BJ) and RPBE (under 1%), and by 0.031 eV in rev-vdW-DF2 (3%). In the 38 quickest of 64 cases that were repeated whole, r²SCAN+rVV10's values differed by a median 0.013 eV (1%). But three of those searches ended with another path or site, and had values up to fourfold, or 1.5 eV, apart.", "In 97 random steps of this kind, searched with one potential, a second search with twice the tries found a path more than 0.1 eV lower, or one with no barrier, in 16, where barriers averaged 0.9 eV. Three slower ones hadn't ended, and neither search can find a mechanism that wasn't among its routes.", "In our DFT code, a finer k-mesh moved barriers and reaction energies by under 0.01 eV on average (under 1%), and by 0.17 eV at most.", "Energies are electronic ones, extrapolated to no smearing, with no zero-point, thermal or entropy terms and no spin–orbit coupling. They hold for this slab and coverage, and the slab's size wasn't varied for this case."], "doubts": ["Some of these results are doubtful; see the notes after them."], "reacting_bonds": {"site_and_mechanism": "at an OH bonded to one Ga, with that group's own hydrogen", "bonds_to_form": ["H116–N119", "Zr117–O114"], "bonds_to_break": ["O114–H116"], "bonds_free_to_break_or_stay": ["Zr117–N119"]}, "outcome": "One saddle was found on the path. The path's largest rise is from the path's end to the products apart.", "values": [{"quantity": "barrier", "definition": "The energy of the saddle less that of the adsorbed complex. The path itself starts 0.19 eV above the latter, and no barrier between those two was calculated.", "eV": null}, {"quantity": "saddle's energy from the gas", "definition": "The energy of the saddle less that of the reactants apart. It's negative where the saddle lies below the gas's level.", "eV": null}, {"quantity": "reverse barrier", "definition": "The energy of the saddle less that of the path's end.", "eV": null}, {"quantity": "largest rise", "definition": "Each method's own largest rise from one state to a later one, between the reactants and the products, among the states that it calculated. In r²SCAN+rVV10 it's from the path's end to the products apart.", "eV": {"HSE06-D3(BJ)": 1.74, "rev-vdW-DF2": 1.71, "RPBE": 0.82, "ωB97M-V on a cluster": 1.85}, "zero_point_term_to_add_eV": {"r²SCAN+rVV10": -0.08}}, {"quantity": "adsorption energy", "definition": "The energy of the adsorbed complex less that of the reactants apart. It's negative where the gas binds. The value includes a change of the surface's own, in which O103–Ga110 parted. Only places near the reacting sites were searched.", "eV": {"r²SCAN+rVV10": -2.45, "HSE06-D3(BJ)": -2.41, "rev-vdW-DF2": -2.22, "RPBE": -0.58, "ωB97M-V on a cluster": -2.56}, "agreement": "The slab's 3 methods with dispersion agree on the sign, and span 0.23 eV, or 9% of r²SCAN+rVV10's value. RPBE, without dispersion, has the same sign as r²SCAN+rVV10."}, {"quantity": "reaction energy", "definition": "The energy of the products apart less that of the reactants apart. It's negative where the step releases energy. The surface after was relaxed from this path's end, and may not be in its lowest form.", "eV": {"HSE06-D3(BJ)": -1.38, "rev-vdW-DF2": -1.23, "RPBE": -0.39, "ωB97M-V on a cluster": -1.41}}, {"quantity": "reaction energy to the lowest product found", "definition": "The same equation's energy, to the lowest product of a separate search over sites and conformers, which a learned potential proposed and DFT relaxed. No path to that product was calculated. This case's series take this value. Its route or site, before it relaxed: at an OH on Ga, with the proton of a neighbour, an OH bonded to one Si, with the protons on and beside the graft free to move. In it O97 is bonded to H107 and Si73; O103 is bonded to Si81 and Ga110; O104 is bonded to H112 and Si82; H107 is bonded to O97; O111 is bonded to H113, Ga110 and Zr117; H112 is bonded to O104; H113 is bonded to O111; O114 is bonded to H116, Ga110 and Zr117; H116 is bonded to O114; Zr117 is bonded to N128, N137, N146, O114 and O111.", "eV": {"r²SCAN+rVV10": -2.1, "HSE06-D3(BJ)": -2.11, "rev-vdW-DF2": -1.94, "RPBE": -1.2}, "agreement": "The slab's 3 methods with dispersion agree on the sign, and span 0.17 eV, or 8% of r²SCAN+rVV10's value. RPBE, without dispersion, has the same sign as r²SCAN+rVV10."}, {"quantity": "reaction energy before anything leaves", "definition": "The energy of the path's end less that of the reactants apart.", "eV": {"r²SCAN+rVV10": -3.17, "HSE06-D3(BJ)": -3.13, "rev-vdW-DF2": -2.94, "RPBE": -1.2, "ωB97M-V on a cluster": -3.26}, "agreement": "The slab's 3 methods with dispersion agree on the sign, and span 0.23 eV, or 7% of r²SCAN+rVV10's value. RPBE, without dispersion, has the same sign as r²SCAN+rVV10."}, {"quantity": "desorption energy of what leaves", "definition": "The energy of the products apart less that of the path's end. It includes the surface's relaxation afterwards, and no barrier to it was searched for.", "eV": {"HSE06-D3(BJ)": 1.74, "rev-vdW-DF2": 1.71, "RPBE": 0.82, "ωB97M-V on a cluster": 1.85}, "zero_point_term_to_add_eV": {"r²SCAN+rVV10": -0.08}}], "notes": ["DFT's first path had no barrier, and ended on the surface, before anything left, at -2.05 eV from the reactants apart in r²SCAN+rVV10. It then tried the proposed paths whose products the potential put lower. This record gives the second path. The first's last energy is -1.17 eV.", "In the search for the lowest product the protons around the graft could move. So its bridging O usually keeps an H, with a neighbouring group having lost one instead, and the graft can gain a further bond to the surface. The equation shows neither.", "No rate is given, since the barrier or the vibrations that were calculated don't support one.", "HSE06-D3(BJ)'s exact exchange is on VASP's coarser grid (PRECFOCK = Fast). "], "states": {"about": "All of these are r²SCAN+rVV10's, unless a key names another method. An atom's number is its place in the cell, and a bonded neighbour is any atom within about 1.3 times the sum of the covalent radii, which at a saddle can be a mere contact. Energies count from the surface before the step, with any arriving gas far away. An imaginary wavenumber is from DFT's curvature along a direction that the optimiser's model gave, so its size is roughly a lower limit. Stiff vibrations are the harmonic ones above 1300 cm⁻¹, of the atoms around the reacting bonds alone. A slab's gap and edges are those of the whole thin slab at its k-points, surface states and underside included, so they aren't the material's own. Where a molecule has no bound empty level, its LUMO is a state of its box. The dipole is the whole cell's, and is positive where its positive end is on top. Bader's charges are from VASP's smooth valence density, in basins that critic2 found, and in tests lay up to 0.23 e from those of our DFT code (about 6% of Si's, and 10% of H's). ", "in_order": [{"state": "the surface before the step", "is": "a minimum", "lengths_Å": {"O114–H116": 0.96}, "stiff_vibrations_per_cm": [3814], "bonded_neighbours_Å": {"O114": "H116 0.96, Ga110 1.82", "H116": "O114 0.96"}, "bader_charges_e": {"O114": -1.28}, "gap_eV": {"r²SCAN+rVV10": 6.05, "HSE06-D3(BJ)": 7.13}, "band_edges_from_the_vacuum_eV": {"r²SCAN+rVV10": {"highest_filled": -7.76, "lowest_empty": -1.7}, "HSE06-D3(BJ)": {"highest_filled": -8.66, "lowest_empty": -1.53}}, "dipole_e_Å": 0.15}, {"state": "the arriving gas", "is": "a molecule of ZrC₈H₂₄N₄", "lengths_Å": {"Zr117–N119": 2.06}, "bonded_neighbours_Å": {"Zr117": "N137 2.06, N119 2.06, N146 2.06, N128 2.06", "N119": "C120 1.44, C118 1.45, Zr117 2.06"}, "bader_charges_e": {"Zr117": 2.34, "N119": -1.3}, "homo_lumo_gap_eV": {"r²SCAN+rVV10": 4.11, "HSE06-D3(BJ)": 4.74}}, {"state": "the adsorbed complex", "is": "a minimum off the path, the lowest that was found with the gas whole, which may lie at another site", "energy_eV": -2.45, "lengths_Å": {"Zr117–N119": 2.06, "Zr117–O114": 2.14, "N137–Ga110": 1.95}, "bonded_neighbours_Å": {"Ga110": "O98 1.80, O111 1.82, O114 1.88, N137 1.95", "O114": "H116 0.98, Ga110 1.88, Zr117 2.14", "Zr117": "N146 2.03, N119 2.06, N128 2.16, N137 2.39, O114 2.14, C120 2.74", "N119": "C118 1.44, C120 1.46, Zr117 2.06", "N137": "C138 1.47, C136 1.48, Ga110 1.95, Zr117 2.39"}, "bader_charges_e": {"Ga110": 1.87, "O114": -1.35, "Zr117": 2.41, "N119": -1.28, "N137": -1.28, "sum over the atoms from the gas": 0.28}, "gap_eV": {"r²SCAN+rVV10": 4.11, "HSE06-D3(BJ)": 4.99}, "dipole_e_Å": 0.88, "other_bonds_since_the_reactants": "Ga110–N137 formed, and O103–Ga110 parted"}, {"state": "the path's start", "is": "a minimum", "energy_eV": -2.26, "lengths_Å": {"H116–N119": 3.01, "Zr117–O114": 2.18, "O114–H116": 0.97, "Zr117–N119": 2.07}, "other_bonds_since_the_reactants": "Ga110–N137 formed, and O103–Ga110 and Zr117–N137 parted"}, {"state": "the saddle", "is": "a saddle", "lengths_Å": {"H116–N119": 1.52, "Zr117–O114": 2.16, "O114–H116": 1.09, "Zr117–N119": 2.2}, "angles_deg": {"O114–H116–N119": 138, "Zr117–N119–H116": 71, "H116–O114–Zr117": 79, "N119–Zr117–O114": 68}, "imaginary_wavenumber_per_cm": 580, "bonded_neighbours_Å": {"O114": "H116 1.09, Ga110 1.87, Zr117 2.16", "H116": "O114 1.09, Zr117 2.23", "Zr117": "N146 2.02, N128 2.04, N119 2.20, N137 2.39, O114 2.16, H116 2.23", "N119": "C118 1.46, C120 1.46, Zr117 2.20"}, "bader_charges_e": {"O114": -1.33, "H116": 0.61, "Zr117": 2.39, "N119": -1.29}, "gap_eV": {"r²SCAN+rVV10": 3.73, "HSE06-D3(BJ)": 4.54}, "dipole_e_Å": 0.78, "other_bonds_since_the_reactants": "Ga110–N137 formed, and O103–Ga110 parted"}, {"state": "the path's end", "is": "a minimum", "energy_eV": -3.17, "lengths_Å": {"H116–N119": 1.02, "Zr117–O114": 1.97, "O114–H116": 2.63, "Zr117–N119": 2.38}, "bonded_neighbours_Å": {"O114": "Ga110 1.86, Zr117 1.97", "H116": "N119 1.02", "Zr117": "O114 1.97, N146 2.04, N128 2.06, N119 2.38, N137 2.41, C147 2.87", "N119": "H116 1.02, C120 1.47, C118 1.48, Zr117 2.38"}, "bader_charges_e": {"O114": -1.26, "H116": 0.49, "Zr117": 2.4, "N119": -1.24}, "gap_eV": {"r²SCAN+rVV10": 4.15, "HSE06-D3(BJ)": 4.84}, "dipole_e_Å": 0.79, "other_bonds_since_the_reactants": "Ga110–N137 formed, and O103–Ga110 parted"}, {"state": "the surface after the step", "is": "a minimum", "lengths_Å": {"Zr117–O114": 1.94}, "bonded_neighbours_Å": {"O114": "Ga110 1.87, Zr117 1.94", "Zr117": "O114 1.94, N146 2.03, N128 2.04, N137 2.28"}, "bader_charges_e": {"O114": -1.24, "Zr117": 2.35}, "gap_eV": {"r²SCAN+rVV10": 3.77, "HSE06-D3(BJ)": 4.64}, "band_edges_from_the_vacuum_eV": {"r²SCAN+rVV10": {"highest_filled": -5.17, "lowest_empty": -1.4}, "HSE06-D3(BJ)": {"highest_filled": -5.78, "lowest_empty": -1.14}}, "dipole_e_Å": 0.98, "other_bonds_since_the_reactants": "Ga110–N137 formed, and O103–Ga110 parted"}, {"state": "the leaving gas", "is": "a molecule of C₂H₇N", "lengths_Å": {"H116–N119": 1.01}, "bonded_neighbours_Å": {"H116": "N119 1.01", "N119": "H116 1.01, C120 1.45, C118 1.45"}, "bader_charges_e": {"H116": 0.39, "N119": -1.14}, "homo_lumo_gap_eV": {"r²SCAN+rVV10": 5.13, "HSE06-D3(BJ)": 5.61}}]}, "structures": {"about": "Positions in Å of the reacting groups and the atoms that hold them, with the vacuum along +z. The slab is periodic in its plane, so two bonded atoms may be printed a cell apart. The minima and saddles are r²SCAN+rVV10's.", "the path's start": "Ga110 1.97 11.44 15.41; O114 3.02 9.88 15.75; H116 3.61 9.50 15.08; Zr117 1.75 8.59 16.96; C118 2.48 5.80 15.58; N119 2.86 6.91 16.43; C120 4.21 6.73 16.93; H121 3.13 5.72 14.69; H122 2.57 4.84 16.12; H123 1.45 5.92 15.24; H124 4.29 5.83 17.56; H125 4.54 7.59 17.53; H126 4.93 6.61 16.10; C127 3.38 9.22 19.44; N128 2.10 8.73 18.98; C129 1.23 8.40 20.09; H130 3.94 8.45 19.99; H131 4.01 9.53 18.59; H132 3.27 10.09 20.10; H133 0.25 8.08 19.73; H134 1.07 9.27 20.75; H135 1.65 7.60 20.71; C136 1.35 11.67 18.12; N137 0.89 10.97 16.92; C138 -0.55 11.21 16.75; H139 2.43 11.55 18.25; H140 0.87 11.25 19.02; H141 1.14 12.75 18.08; H142 -0.89 10.87 15.77; H143 -1.12 10.68 17.52; H144 -0.79 12.28 16.84; C145 -1.11 8.22 15.48; N146 -0.10 7.92 16.47; C147 -0.45 6.80 17.32; H148 -0.73 8.92 14.73; H149 -1.43 7.31 14.96; H150 -2.01 8.67 15.93; H151 0.38 6.55 18.00; H152 -1.34 7.00 17.94; H153 -0.65 5.90 16.72", "the saddle": "Ga110 1.86 11.63 15.42; O114 2.82 10.17 16.08; H116 2.99 9.11 15.85; Zr117 1.33 9.22 17.34; C118 2.36 6.57 15.80; N119 2.76 7.77 16.52; C120 4.03 7.54 17.21; H121 3.11 6.28 15.05; H122 2.23 5.71 16.47; H123 1.42 6.73 15.27; H124 3.94 6.76 17.99; H125 4.38 8.46 17.69; H126 4.81 7.21 16.51; C127 2.92 10.02 19.70; N128 1.70 9.32 19.34; C129 1.02 8.79 20.51; H130 3.63 9.36 20.22; H131 3.43 10.41 18.81; H132 2.71 10.87 20.37; H133 0.09 8.29 20.23; H134 0.77 9.59 21.22; H135 1.65 8.06 21.04; C136 0.86 12.32 17.97; N137 0.56 11.42 16.85; C138 -0.84 11.61 16.45; H139 1.92 12.26 18.24; H140 0.27 12.06 18.85; H141 0.66 13.37 17.71; H142 -1.06 11.06 15.53; H143 -1.53 11.26 17.23; H144 -1.06 12.67 16.26; C145 -0.87 8.40 15.39; N146 -0.39 8.34 16.76; C147 -1.22 7.49 17.58; H148 -0.18 8.97 14.75; H149 -0.96 7.39 14.97; H150 -1.85 8.88 15.32; H151 -0.82 7.41 18.60; H152 -2.25 7.87 17.65; H153 -1.27 6.47 17.17", "the path's end": "Ga110 1.96 11.63 15.35; O114 3.12 10.19 15.61; H116 3.68 7.68 15.08; Zr117 2.02 9.04 16.78; C118 2.77 5.96 15.66; N119 3.38 7.27 15.96; C120 4.61 7.10 16.75; H121 3.47 5.31 15.12; H122 2.49 5.46 16.60; H123 1.87 6.10 15.06; H124 4.37 6.71 17.74; H125 5.11 8.06 16.85; H126 5.30 6.40 16.25; C127 3.90 9.62 19.03; N128 2.64 8.96 18.74; C129 2.04 8.44 19.95; H130 4.64 8.92 19.45; H131 4.34 10.05 18.12; H132 3.77 10.44 19.75; H133 1.06 8.00 19.75; H134 1.90 9.24 20.69; H135 2.68 7.67 20.42; C136 1.37 11.93 18.09; N137 0.91 11.18 16.91; C138 -0.54 11.30 16.79; H139 2.47 11.91 18.15; H140 0.97 11.48 19.01; H141 1.06 12.98 18.04; H142 -0.89 10.91 15.83; H143 -1.05 10.74 17.59; H144 -0.86 12.35 16.87; C145 -0.82 8.35 15.32; N146 0.25 8.17 16.28; C147 -0.04 7.10 17.22; H148 -0.53 9.04 14.53; H149 -1.10 7.39 14.86; H150 -1.74 8.73 15.80; H151 0.81 6.94 17.90; H152 -0.93 7.30 17.84; H153 -0.20 6.14 16.70"}, "notes_on_the_results": {"doubts": ["By the path's start, Ga110–N137 formed, and Zr117–N137 parted too. The equation doesn't show that, and the energies include it.", "Another proposed path, which might be lower, came to nothing in DFT. It reacted in another way first.", "This path's product lies 0.7 eV above the lowest that was found in r²SCAN+rVV10, so the rise to it is this path's alone, and the step's may be far lower.", "The prepared hydroxide is metastable. "]}, "run_times": ["search for the lowest product with the learned potential PET-MAD and D3(BJ), 4 runs (121 to 153 atoms): 587 to 1,010 s each on 16 vCPUs (AMD EPYC).", "first guesses at the step's saddles with the learned potential PET-MAD and D3(BJ), 4 runs (121 to 153 atoms): 324 to 611 s each on 16 vCPUs (AMD EPYC, Intel Xeon).", "relaxations with a learned potential, and not DFT, 5 runs (116 to 153 atoms): 32 to 91 s each on one shared H100.", "checks of the proposed structures with the learned potential PET-MAD and D3(BJ), 5 runs (121 to 153 atoms): 53 to 565 s each on 8 vCPUs (AMD EPYC, Intel Xeon).", "search for the step's paths with the learned potential PET-MAD and D3(BJ) (153 atoms): 7,450 s on 16 vCPUs (AMD EPYC).", "searches for saddles and their ends with a learned potential, and not DFT, 3 runs (153 atoms): 29 to 417 s each on one shared H100.", "relaxations with the learned potential PET-MAD and D3(BJ), 2 runs (143 atoms): 203 to 243 s each on 16 vCPUs (AMD EPYC, Intel Xeon).", "single points of a molecule or a capped cluster in HSE06-D3(BJ), ωB97M-V, r²SCAN+rVV10, in a triple-zeta basis, in PySCF, 2 runs (10 to 13 atoms): 36 to 63 s each on 8 vCPUs (AMD EPYC, Intel Xeon).", "single points of a molecule or a capped cluster in HSE06-D3(BJ), ωB97M-V, r²SCAN+rVV10, in a triple-zeta basis, in PySCF, 2 runs (37 to 40 atoms): 373 to 668 s each on 16 vCPUs (AMD EPYC).", "single points of a molecule or a capped cluster in HSE06-D3(BJ), ωB97M-V, r²SCAN+rVV10, in a triple-zeta basis, in PySCF, 3 runs (50 atoms): 580 to 632 s each on 32 vCPUs (AMD EPYC, Intel Xeon)."]}